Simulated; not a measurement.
{"formula": "BaLa3Ru", "space_group": "C2/m", "property": "orbital make-up of the electronic states", "method": {"name": "r²SCAN, with Löwdin's projections of the states", "program": "our DFT code", "known_error": "In our tests on 61 crystals, our DFT code and VASP agreed within 0.05 eV on a centre and 1 point on a share nine times in ten, but another choice of orbitals often changes a share by 10 to 60% of itself, and typically moves a centre by 0.1 eV, or by 0.3 for an early metal's d and 0.7 for a metal's p."}, "notes": ["Our DFT code projects the states on free atoms' orbitals, made orthogonal by Löwdin's method, and our own script averages over energy, so counts and shares are approximate.", "A shell's centre is the mean energy of the middle 80% of its filled states, over all its element's atoms, and its marks are the means around their 10% and 90% points. Its count includes its share of the bonds, so a formally empty shell has one too.", "Energies are from the Fermi level, and states are counted down to −12 eV, or −17 for Ba 5p and La 5d. A shell may have gaps between its marks, so its centre is a mean and needn't be a level. Weight in a distant band can pull a mark far out, and the centre too.", "Densities of states are of both spins, and are converged to about 5%, except beside narrow peaks and in dips. Those at the Fermi level are averaged over about 0.1 eV, so beside a steep edge they take in its tail.", "The rest of the states lies in shells that aren't named, such as most elements' outer s, or in no orbital, as between the atoms. Most metals' empty p shells aren't projected on, so their neighbours' counts and shares take in part of that weight.", "The empty d shell of Ba is projected on for the shares, and not for the counts.", "The d shells of Ba and La are wide enough to take in part of the neighbours' states, so their weight in the filled states and at the Fermi level can be too high.", "The f shell of La is empty in the free atom, so its count is mixed in from other states, and its weight in the filled states and at the Fermi level depends much on the projection.", "These states are calculated without spin–orbit coupling, which would split Ba 5p."], "values": {"filled_shells": {"Ba 5p": {"electrons_per_atom": 5.9, "centre_eV": -14.55, "lower_mark_eV": -14.6, "upper_mark_eV": -14.5}, "La 5d": {"electrons_per_atom": 2.2, "centre_eV": -1.53, "lower_mark_eV": -2.9, "upper_mark_eV": -0.3}, "La 4f": {"electrons_per_atom": 0.2, "centre_eV": -1.84, "lower_mark_eV": -2.9, "upper_mark_eV": -0.2}, "Ru 4d": {"electrons_per_atom": 7.4, "centre_eV": -2.52, "lower_mark_eV": -3.0, "upper_mark_eV": -1.6}}, "states_at_the_fermi_level_per_eV_per_atom": 1.23, "mean_states_per_eV_per_atom_in_ranges_from_the_fermi_level": {"−1.5 to 0 eV": 0.91, "−0.3 to 0 eV": 0.82, "0 to 0.3 eV": 1.6, "0 to 1.5 eV": 1.73}, "shares_at_the_fermi_level_percent": {"La 5d": 56, "Ba 5d": 21, "La 4f": 5, "Ru 4d": 5, "the rest": 13}, "states_at_the_fermi_level_per_eV_per_atom_of_its_element": {"Ba 5d": 1.27, "La 5d": 1.15, "La 4f": 0.1, "Ru 4d": 0.3}}, "structure": {"cell": {"a": 24.174, "b": 5.888, "c": 5.689, "beta": 103.65}, "sites": [["Ba", "4i", 0.0713, 0, 0.3182], ["La", "4i", 0.1942, 0, 0.9441], ["La", "4i", 0.3102, 0, 0.5586], ["La", "4i", 0.4304, 0, 0.1818], ["Ru", "4i", 0.3251, 0, 0.0706]], "relaxed_in": "r²SCAN", "starting_structure": "a calculated one from the Alexandria database"}, "ground_state": {"method": "r²SCAN", "program": "our DFT code", "energy_above_hull_meV_per_atom": 77, "magnetic_order": "none", "kind_of_order_is_decided_in_this_method": false}, "notes_on_the_results": {"notes": ["Within 1.5 eV of the Fermi level the density of states, per eV and atom and averaged over about 0.1 eV, is highest (2.26) at the upper end of that range. Within 1.5 eV of the Fermi level it is lowest (0.59) at −0.25 eV.", "The remaining notes are on the crystal's structure and ground state.", "The crystal's structure is within 0.1 Å of space group Imma."]}, "run_times": {"this_property": ["Our DFT code, r²SCAN single point with density of states, 2 runs (10 atoms, 252 k-points, 12×12×12 k-mesh for the density of states): 80 s to 2.3 min each on 16 vCPUs.", "Of these, the runs added for the analysis of the shells (methods run: r²SCAN) used 21 vCPU-minutes.", "Of these, the runs added for the analysis of the Fermi level (methods run: r²SCAN) used 37 vCPU-minutes.", "A calculation may also rest on runs that weren't added for it."]}}